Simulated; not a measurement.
{"compound": "Hf(C11H19O2)4", "formula": "C44H76HfO8", "g_per_mol": 911.6, "ligands_with_charges_guessed_from_their_bond_lengths": {"C11H19O2": "CC(C)C(=O)C=C([O-])CC(C)(C)C, bound by 2 O"}, "crystal": "The start is a measured structure (at 110 K, Pasko et al., 2004, doi:10.1039/b401052c; COD 7204843). As it's used here, it's in C2/c and is made of molecules, with 2 C44H76HfO8 in a primitive cell.", "method": "Plane-wave PAW DFT in VASP 6.6.1, at 520 eV, without spin–orbit coupling. rev-vdW-DF2 relaxed the crystal, with its cell and in its starting symmetry unless a mode at Γ proved clearly unstable, and the free molecule. r²SCAN-D4, r²SCAN+rVV10 and, in all but the dearest crystals, PBE0-D4 are single points on those structures. The compound is taken to stay this crystal and to evaporate whole: melting, other crystal forms, the loss of a ligand and decomposition weren't calculated, so a value doesn't show that it can be sublimed. Each molecule is in a cube that keeps it over 9 Å from its images, with a dipole correction. The crystal's k-mesh is 2×2×1 for its energies, in a primitive cell of 11.1×11.1×19.3 Å, and repeats over at least 10.5 Å for its relaxation. PBE0's exact exchange is cut off at 7 Å in both phases. No larger or smaller molecule was tried in the vapour. Every method shares rev-vdW-DF2's harmonic vibrations. The crystal has no thermal expansion or disorder, which overstates the entropy of sublimation and the pressure. The gas is ideal, with one conformer and any mirror image. Above its melting point the real pressure is the liquid's, which is lower. The vibrations come from finite differences, of 0.007 Å in the gas and 0.015 Å in the crystal, in a cell of 258 atoms at one k-point, with Phonopy and no dipole–dipole correction. Imaginary modes count as real, and none as under 8 cm⁻¹. By our own approximation, each group that can turn has a weak further spring, so that its entropy tends to a free rotor's and doesn't grow without limit.", "known_errors": ["In a check against measurements, rev-vdW-DF2 met our marks for enthalpies and temperatures, but missed our mark for changes between like compounds. They're mostly halides, carbonyls, cyclopentadienyls and β-diketonates, with no amide or alkoxide. Some vibrations, single points and gases' shapes were redone after its first scores.", "On 69 measured crystals the enthalpy's mean error was 13% in rev-vdW-DF2, 13% in r²SCAN-D4, 19% in r²SCAN+rVV10 and 11% in PBE0-D4, with biases of +8%, +3%, +17% and +3%. Part of that is the measurements', as two of one compound differ by 13% on average, in the 39 that have several. In rev-vdW-DF2 the change between 92 like pairs was off by 14 kJ/mol (81% of its mean size), with the right sign in 40 of the 53 changes of 10 kJ/mol or more.", "On 29, the kelvins at which a measured pressure is reached were off by 8%, 12%, 8% and 12%, in that order of methods, and the pressures by a mean 1.0, 1.6, 1.0 and 1.7 powers of ten. For the 16 metal-organics, hypothetical packings included, log10 of the calculated pressure over the measured one averaged +1.2, +1.9, +0.1 and +2.4, and 9 M(acac)3's entropies of sublimation were 12 to 20% too high, which r²SCAN+rVV10's high enthalpies offset.", "Hypothetical packings were off by 24% in 25 enthalpies and 15% in 6 temperatures, in rev-vdW-DF2. The worst temperature, ZrBr4's, was off by -44%.", "A second DFT program, our DFT code, repeated 44 early crystals' static energies on the same structures. It differed by a mean 1.5% in r²SCAN+rVV10, but was always lower in rev-vdW-DF2: by 4 to 7% for compounds with carbon, and by up to 18% for halides.", "In small crystals, 680 eV (six tested) or finer grids (five) moved the static energies by 0.6% at most. Another 3 Å on the least vacuum and the mesh's least repeat (eleven) moved them by up to 0.3%, or 2% in SbI3. A larger cell for the vibrations moved six crystals' entropies by up to 1.6%, and their lowest optical modes by up to 7%, but in 39 whose first cell had forces of over 0.04 eV/Å it moved the entropy by up to 6%, and in 17 of those a low mode by 10 to 58%. ", "For a random 30 early molecules of over 35 atoms, a longer search of the gas's shapes, from another seed, gained at most 0.6 kJ/mol (0.3% of the static energy). "], "spin": {"net_unpaired_electrons": "0", "about": "No other spin of the crystal's own molecule was calculated."}, "sublimation": [{"change": "Hf(C11H19O2)4, crystal → Hf(C11H19O2)4, gas", "static_energy_kJ_per_mol": {"rev-vdW-DF2": 202.8, "r²SCAN-D4": 169.5, "r²SCAN+rVV10": 206.3, "PBE0-D4": 160.9, "range": "45.4 kJ/mol, 25% of their mean size"}, "enthalpy_at_298_K_kJ_per_mol": {"rev-vdW-DF2": 200.8, "r²SCAN-D4": 167.5, "r²SCAN+rVV10": 204.3, "PBE0-D4": 158.9, "range": "45.4 kJ/mol, 25% of their mean size"}, "entropy_at_298_K_and_1_bar_J_per_mol_K": 324, "zero_point_change_kJ_per_mol": -2.8}], "vapour_pressure_over_the_crystal": {"°C": [25, 200, 250, 300], "log10_Pa": {"r²SCAN-D4": [-7.5, 3.3, 5.1, 6.5], "r²SCAN+rVV10": [-13.9, -0.7, 1.4, 3.1], "PBE0-D4": [-5.9, 4.3, 5.9, 7.3]}, "K_at_which_it_is_133_Pa_(1_Torr)": {"rev-vdW-DF2": 534, "r²SCAN-D4": 444, "r²SCAN+rVV10": 543, "PBE0-D4": 421, "range": "122 K, 25% of their mean size"}}, "parts_of_the_first_static_energy_kJ_per_mol": {"parting_the_rigid_molecules_in_rev-vdW-DF2": 214.1, "their_relaxing_in_the_gas_in_rev-vdW-DF2": -11.3, "the_D4_term_of_r²SCAN-D4": 131.0, "the_D4_term_of_PBE0-D4": 199.8}, "in_rev-vdW-DF2": {"mean_bonds_Å": {"measured": {"Hf–O": 2.173}, "relaxed_crystal": {"Hf–O": 2.177}, "gas": {"Hf–O": 2.175}}, "crystal": {"density_g_per_cm3": 1.338, "short_contacts_between_molecules_Å": {"H···H": 2.26, "C···H": 2.9, "C···C": 3.58}, "lowest_optical_modes_at_Γ_cm-1": "22 25 27 31 31 33 35 36 37 41 43 44", "space_group": "C2/c", "hall_symbol": "-C 2yc", "cell_Å_and_degrees": [14.044, 17.237, 19.321, 90.0, 104.709, 90.0], "fractional_sites": "Hf 0.5000 0.7367 0.2500; O 0.5632 0.7003 0.1652; O 0.3490 0.7730 0.2090; O 0.4111 0.6356 0.2017; O 0.5099 0.8372 0.1825; C 0.5031 0.5743 0.1302; C 0.3478 0.8859 0.1392; C 0.5679 0.6365 0.1317; C 0.3021 0.8289 0.1711; C 0.4226 0.5797 0.1609; C 0.4496 0.8862 0.1453; C 0.8255 0.9782 0.0739; C 0.8592 0.9594 0.2074; C 0.5552 0.0042 0.1612; C 0.5575 0.9092 0.0622; C 0.2803 0.1133 0.2011; C 0.2610 0.2435 0.1400; C 0.3186 0.1294 0.0823; C 0.5262 0.2777 0.0998; C 0.6744 0.1964 0.1004; C 0.6393 0.3162 0.0244; C 0.1438 0.1324 0.0887; C 0.1918 0.8290 0.1600; C 0.8413 0.0190 0.1461; C 0.4941 0.9474 0.1065; C 0.2506 0.1553 0.1287; C 0.6338 0.2794 0.0955; H 0.5093 0.5241 0.0973; H 0.3023 0.9306 0.1067; H 0.8115 0.0199 0.0292; H 0.7619 0.9389 0.0658; H 0.8895 0.9424 0.0711; H 0.8727 0.9884 0.2598; H 0.4234 0.4226 0.2070; H 0.7945 0.9212 0.2007; H 0.5891 0.0485 0.1340; H 0.6140 0.9729 0.1998; H 0.5092 0.0342 0.1914; H 0.5139 0.8696 0.0214; H 0.6169 0.8751 0.0973; H 0.5904 0.9538 0.0346; H 0.2750 0.0498 0.1939; H 0.2334 0.1309 0.2362; H 0.3575 0.1270 0.2285; H 0.3382 0.2583 0.1666; H 0.7415 0.7741 0.0880; H 0.7131 0.7650 0.1728; H 0.3000 0.1591 0.0299; H 0.3130 0.0664 0.0724; H 0.3960 0.1429 0.1090; H 0.5196 0.2497 0.1497; H 0.4800 0.2451 0.0544; H 0.4958 0.3370 0.0985; H 0.6715 0.1691 0.1513; H 0.7516 0.1952 0.0976; H 0.6306 0.1610 0.0559; H 0.6076 0.3752 0.0187; H 0.5972 0.2814 0.9788; H 0.2158 0.8203 0.0200; H 0.1442 0.0729 0.0677; H 0.6190 0.6710 0.0416; H 0.1639 0.8891 0.1524; H 0.6762 0.3059 0.2092; H 0.7740 0.0517 0.1471; H 0.4332 0.9794 0.0705"}, "gas": {"Hf(C11H19O2)4": {"search": "The learned potential OrbMol-v2 relaxed 40 shaken starts, with any groups turned, and no other isomer tried. DFT relaxed the shape that it has in the crystal's start, and the potential's lowest. They ended within 0.3 kJ/mol.", "ligand_atoms_at_bonding_distance": "Hf has 8 O", "dipole_D": 0.3, "symmetry_within_0.3_Å": {"symmetry_number": 2, "is_chiral": true}, "lowest_modes_cm-1": "8 12 17 22 25 28 30 30 33 37 42 42", "structure_Å": "Hf 0.181 0.137 0.054; O 0.710 -0.919 -1.714; O -1.314 0.461 1.532; O -0.283 2.107 -0.632; O 1.634 -1.081 1.039; O -1.714 0.071 -1.117; O -0.682 -1.889 0.396; O 2.121 0.883 -0.688; O 0.980 1.470 1.622; C -1.262 -1.379 -2.937; C -2.569 -1.529 1.783; C 1.748 3.150 -1.268; C 2.760 0.272 2.625; C 0.105 -1.521 -2.677; C -2.331 -0.168 2.007; C 0.370 3.146 -1.025; C 2.569 -0.915 1.910; C -2.094 -0.531 -2.179; C -1.690 -2.341 1.040; C 2.551 2.003 -1.117; C 1.932 1.399 2.466; C -3.759 -0.212 -4.105; C -4.452 -1.334 -1.939; C -2.428 -4.483 2.243; C -2.806 -4.174 -0.246; C 4.902 1.554 -0.361; C 4.205 1.149 -2.760; C 2.265 3.885 2.518; C 0.891 2.718 4.294; C 0.689 -4.349 -2.031; C 2.843 -3.055 -1.984; C 2.274 -4.456 -3.976; C -4.557 1.414 0.866; C -2.930 2.989 1.957; C -5.040 2.357 3.143; C -1.928 5.704 -2.788; C -2.706 3.472 -1.967; C -0.851 3.611 -3.652; C 3.802 -4.282 3.352; C 1.910 -4.076 1.728; C 1.799 -2.891 3.937; C 0.968 -2.371 -3.578; C -3.259 0.633 2.889; C -0.439 4.395 -1.270; C 3.457 -2.105 2.179; C -3.540 -0.281 -2.592; C -1.901 -3.848 0.954; C 4.017 2.036 -1.518; C 2.110 2.614 3.362; C 1.695 -3.554 -2.876; C -3.937 1.853 2.201; C -1.483 4.280 -2.423; C 2.727 -3.337 2.797; H -1.675 -1.877 -3.813; H -3.422 -1.991 2.279; H 2.212 4.067 -1.632; H 3.557 0.312 3.368; H -3.072 0.506 -4.580; H -4.791 0.108 -4.318; H -3.614 -1.193 -4.586; H -4.295 -1.370 -0.850; H -4.251 -2.335 -2.352; H -5.509 -1.090 -2.131; H -1.809 -4.210 3.111; H -2.420 -5.580 2.148; H -3.466 -4.181 2.455; H -2.414 -3.722 -1.169; H -3.827 -3.796 -0.080; H -2.864 -5.265 -0.389; H 5.962 1.569 -0.658; H 4.628 0.525 -0.081; H 4.783 2.189 0.531; H 3.593 1.506 -3.604; H 3.901 0.117 -2.527; H 5.260 1.146 -3.074; H 2.384 4.765 3.170; H 1.375 4.031 1.888; H 3.142 3.826 1.854; H 0.789 1.819 4.922; H -0.026 2.824 3.694; H 0.985 3.594 4.954; H -0.154 -4.705 -2.647; H 0.285 -3.728 -1.216; H 1.176 -5.230 -1.581; H 3.373 -3.917 -1.544; H 3.572 -2.476 -2.575; H 2.477 -2.414 -1.170; H 2.975 -3.898 -4.618; H 1.477 -4.867 -4.617; H 2.823 -5.302 -3.531; H -5.272 0.587 1.014; H -3.778 1.077 0.165; H -5.099 2.253 0.400; H -3.450 3.859 1.521; H -2.471 3.312 2.907; H -2.126 2.680 1.276; H -4.624 2.648 4.122; H -5.805 1.582 3.314; H -5.540 3.240 2.713; H -2.344 6.225 -1.909; H -2.709 5.677 -3.565; H -1.085 6.301 -3.171; H -3.216 3.973 -1.128; H -2.414 2.467 -1.632; H -3.429 3.379 -2.797; H 0.057 4.144 -3.978; H -1.564 3.608 -4.492; H -0.573 2.565 -3.440; H 4.510 -4.581 2.561; H 3.341 -5.198 3.755; H 4.376 -3.803 4.162; H 2.568 -4.465 0.933; H 1.174 -3.408 1.259; H 1.381 -4.933 2.180; H 2.349 -2.318 4.702; H 1.351 -3.770 4.428; H 0.979 -2.257 3.562; H 0.345 -2.771 -4.395; H 1.731 -1.713 -4.034; H -4.043 -0.035 3.282; H -2.671 1.000 3.751; H 0.251 5.225 -1.496; H -0.975 4.649 -0.337; H 4.269 -1.795 2.856; H 3.917 -2.416 1.223; H -3.792 0.699 -2.155; H -0.900 -4.260 0.742; H 4.282 3.077 -1.773; H 3.018 2.464 3.971"}}}, "doubts": ["Some of these results are doubtful; see the notes after them."], "notes_on_the_results": {"doubts": ["Free Hf(C11H19O2)4 has 2 modes under 15 cm⁻¹ in size. Unless it's only a group's turning, such a mode swings too far in the harmonic model, and each may overstate the pressure two to four times."]}, "run_times": ["r²SCAN single point on a molecule, to choose its spin, in VASP (129 atoms): 214 s on 32 vCPUs (AMD EPYC).", "rev-vdW-DF2 relaxation of a crystal and its cell in VASP (258 atoms): 1,074 s on 32 vCPUs (AMD EPYC).", "rev-vdW-DF2 force constants of a crystal by finite differences in VASP, 13 runs (258 atoms): 1,996 to 4,744 s each on 32 vCPUs (AMD EPYC, Intel Xeon).", "phonons and free energies from the force constants, in Phonopy (258 atoms): 15 s on 4 vCPUs (Intel Xeon).", "single points on a crystal, up to r²SCAN+rVV10, in VASP (258 atoms): 1,259 s on 32 vCPUs (AMD EPYC).", "single points on a crystal, up to PBE0, in VASP (258 atoms): 10,057 s on 32 vCPUs (AMD EPYC).", "rev-vdW-DF2 single point on a molecule in its crystal's shape, in VASP (129 atoms): 303 s on 32 vCPUs (AMD EPYC).", "a search of a molecule's shapes, with the learned potential OrbMol-v2 (129 atoms): 827 s on 8 vCPUs (Intel Xeon).", "rev-vdW-DF2 relaxation of a molecule in VASP, 2 runs (129 atoms): 4,483 to 7,904 s each on 32 vCPUs (AMD EPYC, Intel Xeon).", "rev-vdW-DF2 force constants of a molecule by finite differences in VASP, 33 runs (129 atoms): 1,770 to 4,813 s each on 32 vCPUs (AMD EPYC, Intel Xeon).", "single points on a molecule, up to r²SCAN+rVV10, in VASP (129 atoms): 1,190 s on 32 vCPUs (AMD EPYC).", "single points on a molecule, up to PBE0, in VASP (129 atoms): 1,543 s on 32 vCPUs (AMD EPYC)."]}